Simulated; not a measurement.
{"formula": "KSi2P3", "space_group": "C2/c", "property": "an insulator's quasiparticle gap, with spin–orbit coupling", "method": {"name": "G₀W₀ with spin–orbit coupling, starting from the crystal as relaxed in r²SCAN", "program": "dft", "run_in": "G₀W₀ from r²SCAN", "as_run": ["G₀W₀ from r²SCAN, by the DFT code, on the structure that r²SCAN relaxed in the DFT code, with the screening's full dependence on frequency and without phonons."], "in_general": "One step of many-body perturbation theory corrects the band edges, usually r²SCAN's. With elements beyond Ni, each then moves as spin–orbit coupling moves it in r²SCAN. Excitons and phonons are left out. On 23 heavy-atom crystals it missed measured gaps by 0.2 eV on average and 0.9 at worst, mostly too wide. Beyond those, CsF's was 0.8 too narrow. Copper's filled d levels make gaps about 1 eV too narrow, probably partly because our basis is incomplete. The DFT code calculates the quasiparticle levels, and r²SCAN's with and without the coupling. Our own scripts extrapolate the first in plane waves and k-points, interpolate them onto the crystal's denser bands, and add the coupling's effect.", "caveats": ["Those differ slightly, which adds to the error of any difference between the runs, and can by itself fail a check.", "No parameter was fitted to measurement, but r²SCAN is G₀W₀'s usual start here because it came nearest to measured gaps in tests, which may have included this crystal."]}, "notes": ["G₀W₀ from r²SCAN, by the DFT code, on the structure that r²SCAN relaxed in the DFT code, with the screening's full dependence on frequency and without phonons."], "values": {"band_gap_by_G₀W₀_in_eV": 1.98, "least_direct_gap_by_G₀W₀_in_eV": 2.08, "excess_of_the_least_direct_gap_over_the_band_gap_by_G₀W₀_in_eV": 0.1}, "structure": {"cell": {"a": 10.17, "b": 10.169, "c": 21.15, "beta": 96.91}, "sites": [["K", "8f", 0.0791, 0.1877, 0.0678], ["K", "8f", 0.1703, 0.4371, 0.432], ["Si", "4e", 0, 0.0605, 0.25], ["Si", "4e", 0, 0.5643, 0.25], ["Si", "8f", 0.0311, 0.1876, 0.874], ["Si", "8f", 0.2191, 0.4376, 0.6265], ["Si", "8f", 0.2481, 0.1876, 0.75], ["P", "8f", 0.0786, 0.3129, 0.5637], ["P", "8f", 0.1019, 0.4306, 0.185], ["P", "8f", 0.1155, 0.0554, 0.6838], ["P", "8f", 0.1345, 0.1942, 0.3151], ["P", "8f", 0.1487, 0.3197, 0.8162], ["P", "8f", 0.1719, 0.0624, 0.9364]], "relaxed_in": "r²SCAN", "starting_structure": "a measured one from the Crystallography Open Database"}, "notes_on_the_results": {"notes": ["Band gap by G₀W₀: 1.98 eV, indirect, from a point near k = (0.27, 0.27, 0) to Γ. At their nearest, the two edges' k-points lie 0.23 Å⁻¹ apart. The least direct gap is 2.08 eV, at Γ. Here k is in the reciprocal axes of the conventional cell. No atom is heavy enough for spin–orbit coupling to matter, so it wasn't calculated.", "In r²SCAN, G₀W₀'s two edge states lie 1.23 eV apart. With bare exact exchange in place of r²SCAN's exchange and correlation they would lie 7.0 eV apart, so screening takes back 5.0 eV. The quasiparticles' weights Z are 0.76 at the top and 0.79 at the bottom.", "Convergence: 16 k-points, with the screening and the empty bands cut off at 100 eV, give an unconverged 1.87 eV. Extrapolating the mesh, from 4 and 16 points, changes that by 0.00 eV. Extrapolating the basis, by runs with harder PAW files and cutoffs of up to 220 eV on a coarser mesh, and by a remainder that is fitted to higher cutoffs in small cells, changes it by +0.10 eV. The numerical error is about ±0.06 eV, mostly from the basis."], "on_the_method": {"caveats": ["The numerical error is about ±0.06 eV, mostly from the basis."], "uncertainty_of_the_calculation": {"band gap": "0.06 eV"}}}, "run_times": {"this_calculation": ["G₀W₀@r²SCAN quasiparticle energies with their ground state (48 atoms, 2 k-points, 2,593 bands, 100 eV screening cutoff): 78 s on 16 vCPUs (Intel Xeon).", "G₀W₀@r²SCAN quasiparticle energies with their ground state, 2 runs (48 atoms, 2,593 bands, 100 eV screening cutoff): 2.5 min (4 k-points) and 5.5 min (16 k-points) on 60 vCPUs (AMD EPYC).", "G₀W₀@r²SCAN quasiparticle energies with their ground state (48 atoms, 2 k-points, 2,781 bands, 105 eV screening cutoff): 23 min on 16 vCPUs (Intel Xeon).", "G₀W₀@r²SCAN quasiparticle energies with their ground state, 2 runs (48 atoms, 2 k-points): 26 min (5,353 bands, 165 eV screening cutoff) and 1.9 h (8,173 bands, 220 eV screening cutoff) on 60 vCPUs (AMD EPYC).", "G₀W₀@r²SCAN quasiparticle energies with their ground state, out of memory (48 atoms, 2 k-points, 260 eV screening cutoff): 4 s on 60 vCPUs (AMD EPYC).", "r²SCAN single point with band energies (48 atoms, 15 k-points, bands at 3 k-points): 9 s on 16 vCPUs (AMD EPYC).", "Together these used 157 vCPU-hours."]}}